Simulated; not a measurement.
{"material": "amorphous Ta₉₁Ti₉ oxide", "family": "optical oxide films and glasses", "design": {"base": "Ta", "second": "Ti", "second_percent": 9, "third": null, "third_percent": 0, "fourth": null, "fourth_percent": 0}, "nominal_atomic_percent": {"O": 71.06, "Ta": 26.34, "Ti": 2.6}, "method": "One cell of this glass, which learned potentials quenched from the melt and DFT then relaxed. One cell's values scatter about the glass's. Springs kept the hot anions from pairing. So fast a quench leaves more disorder than a real glass has, and the composition may really crystallise or unmix. VASP then calculated the cells in r²SCAN+rVV10 at one k-point, without spin. A cell counts as relaxed if no force is over 0.15 eV/Å. A learned potential proposes how the ions follow a strain or a field, and directions in which it slides are pinned. That can leave one cell's modulus a fifth too high. The moduli are Voigt's averages, an upper bound. Neighbours are counted within 1.32 times the cation's usual distance to its three nearest anions, and their means are over the cations. The mean bond length averages each kind of bond's median. The formation energy is from the elements' crystals and molecules, whose runs had their own cutoff and k-meshes, with no correction. The electrons' responses are plain r²SCAN's. The spectrum is of independent electrons on a finer mesh, with the empty bands raised by HSE06's shift. Tauc's line is fitted where α is 30,000 to 200,000 per cm, and no gap is given where it ends well below the cells' lowest transitions. The index is at 633 nm, from ε∞ in a finite field, with that spectrum's dispersion.", "check_against_measurements": {"summary": "Against measurements on dense films and bulk glasses of oxides and oxynitrides, this method's mean error, and its root-mean-square error in a change, were: density 1% low and 5% (45 cases); Young's modulus 18% low and 21% (29 cases); index 1% high and 3% (34 cases); dielectric constant κ 3% low and 37% (76 cases); Tauc gap 13% low and 23% (31 cases, and 1 with no value). Over amorphous materials of all sorts, they were 1% high and 2% for 50 bond lengths, and 1% high and 13% for 53 coordination numbers. No formation energy or thermal conductivity was compared.", "properties": {"density": {"bar": "met", "least_change_taken_as_resolved": "12%"}, "Young's modulus": {"bar": "missed, with an error in a change of 21% (23% among films), against a bar of 11% and 64% for predicting no change", "least_change_taken_as_resolved": "26%"}, "refractive index": {"bar": "missed, with an error in a change of 4.1% among films, against a bar of 3.5% and 19% for predicting no change", "least_change_taken_as_resolved": "7%"}, "dielectric constant κ": {"bar": "missed, with an error in a change of 37% (45% among films), against a bar of 15% and 90% for predicting no change", "least_change_taken_as_resolved": "57%"}, "Tauc gap": {"bar": "missed, with an error in a change of 23%, against a bar of 9% and 39% for predicting no change", "least_change_taken_as_resolved": "26%"}, "mean bond length": {"bar": "missed, with an error in a change of 2.7% among films, against a bar of 2% and 22% for predicting no change", "least_change_taken_as_resolved": "4%"}, "mean coordination number": {"bar": "missed, with an error in a change of 13% (15% among films), against a bar of 10% and 69% for predicting no change", "least_change_taken_as_resolved": "17%"}}}, "atoms_in_the_cell": {"O": 69, "Ta": 26, "Ti": 2}, "density_g_per_cm3": 7.576, "youngs_modulus_gpa": 94.877, "mean_coordination": 5.714, "mean_bond_length_angstrom": 1.961, "formation_energy_ev_per_atom": -3.032, "static_dielectric_constant": 21.374, "refractive_index": 2.166, "tauc_gap_ev": 4.452, "bulk_modulus_gpa": 75.944, "shear_modulus_gpa": 36.723, "electronic_dielectric_constant": 4.49, "hse06_gap_between_levels_at_gamma_ev": 4.373, "failures": [], "structure_from_the_learned_potential": {"cubic_cell_side_angstrom": 11.104, "positions_angstrom": {"O": [[3.629, 6.128, 9.268], [3.561, 10.148, 8.061], [1.111, 6.995, 2.664], [6.176, 7.233, 8.584], [8.527, 8.603, 7.311], [2.76, 9.284, 2.454], [4.743, 6.427, 4.068], [2.616, 7.369, 0.158], [4.605, 9.572, 4.33], [10.554, 5.851, 4.232], [6.736, 10.961, 10.838], [1.947, 4.046, 10.778], [7.503, 7.478, 3.444], [5.328, 4.285, 8.407], [0.471, 0.585, 9.982], [6.72, 10.633, 2.487], [4.818, 8.953, 10.48], [10.6, 2.1, 0.9], [10.232, 8.736, 4.564], [6.527, 8.374, 5.752], [8.396, 10.541, 4.917], [8.871, 5.972, 8.433], [1.038, 9.43, 8.461], [0.432, 9.403, 0.572], [8.736, 1.65, 10.167], [9.215, 10.21, 9.497], [2.269, 9.078, 5.488], [2.952, 4.972, 6.92], [10.748, 4.239, 6.504], [4.373, 10.931, 1.283], [7.346, 3.701, 10.692], [3.406, 5.471, 1.808], [4.741, 4.526, 10.904], [0.217, 5.969, 0.478], [0.641, 5.562, 8.649], [7.091, 1.714, 4.705], [8.465, 6.252, 5.667], [4.727, 2.422, 6.216], [9.539, 7.02, 2.29], [5.324, 8.344, 2.16], [4.143, 7.708, 7.239], [8.995, 3.806, 4.443], [6.444, 9.91, 8.364], [3.63, 3.887, 4.068], [2.1, 1.777, 0.782], [6.224, 5.737, 6.519], [1.63, 3.011, 5.705], [6.33, 5.665, 1.76], [4.908, 3.002, 2.035], [8.085, 0.524, 7.348], [6.337, 1.74, 8.673], [5.871, 11.056, 6.139], [10.5, 1.627, 4.83], [1.244, 2.776, 8.624], [4.579, 1.938, 10.672], [7.471, 3.287, 6.782], [2.751, 0.459, 5.76], [7.948, 2.086, 1.873], [1.026, 10.659, 3.671], [8.626, 6.138, 10.999], [0.197, 10.742, 6.335], [7.382, 8.456, 0.642], [9.374, 4.484, 1.738], [3.417, 1.147, 3.452], [6.275, 4.287, 4.101], [10.537, 7.848, 9.794], [10.338, 3.843, 10.276], [9.589, 0.139, 2.908], [0.588, 3.883, 3.093]], "Ta": [[10.989, 9.836, 9.873], [4.483, 5.869, 7.598], [1.645, 8.237, 1.431], [8.954, 3.046, 0.522], [7.743, 0.385, 9.323], [1.942, 10.169, 6.916], [4.879, 4.789, 2.792], [5.839, 9.705, 0.884], [3.128, 5.436, 10.992], [3.874, 1.61, 1.263], [5.673, 7.988, 3.995], [5.766, 3.233, 9.847], [7.673, 6.946, 7.423], [7.785, 6.83, 1.394], [7.506, 4.498, 5.42], [7.844, 0.775, 3.233], [10.509, 10.692, 4.549], [10.936, 5.493, 2.321], [10.268, 6.034, 9.895], [3.298, 2.374, 5.05], [1.241, 4.224, 7.5], [7.409, 10.006, 6.426], [4.899, 8.913, 8.615], [2.942, 10.368, 4.055], [0.72, 2.411, 10.604], [10.809, 3.419, 4.753]], "Ti": [[9.354, 7.233, 4.223], [6.451, 1.673, 6.522]]}}, "structure_relaxed_by_dft": {"cubic_cell_side_angstrom": 10.897, "positions_angstrom": {"O": [[3.345, 6.062, 9.065], [3.309, 9.974, 8.308], [1.063, 7.175, 2.621], [6.033, 7.022, 8.335], [8.331, 8.513, 7.303], [3.005, 9.256, 2.685], [4.311, 6.287, 3.569], [2.869, 7.356, 0.422], [4.427, 8.97, 4.699], [10.799, 5.508, 4.151], [6.722, 0.088, 10.704], [1.97, 3.689, 10.344], [7.463, 7.026, 3.394], [5.151, 4.362, 8.442], [0.834, 0.339, 9.166], [6.638, 10.828, 2.451], [5.036, 8.689, 10.411], [10.249, 1.741, 0.344], [9.938, 8.411, 4.552], [6.581, 8.123, 5.649], [8.198, 10.448, 4.86], [8.729, 5.885, 8.275], [0.75, 8.879, 8.202], [0.696, 9.48, 0.494], [8.517, 2.097, 9.57], [9.066, 10.271, 9.452], [2.055, 9.097, 5.896], [2.858, 4.889, 6.651], [10.367, 4.037, 6.351], [4.307, 10.604, 1.078], [6.923, 3.449, 10.838], [2.575, 5.079, 1.823], [4.381, 4.62, 0.186], [0.657, 5.838, 0.264], [0.646, 5.567, 8.383], [7.054, 2.104, 4.668], [8.354, 5.95, 5.554], [4.629, 2.598, 6.129], [9.541, 6.526, 2.24], [5.525, 8.428, 2.373], [4.0, 7.633, 7.129], [8.807, 3.97, 4.038], [6.202, 9.826, 8.176], [3.558, 3.784, 3.85], [1.866, 1.431, 0.763], [5.905, 5.67, 6.08], [1.485, 2.932, 5.53], [6.107, 5.742, 1.534], [4.763, 2.79, 1.927], [7.868, 0.64, 7.185], [6.029, 1.828, 8.563], [5.705, 0.114, 5.881], [9.916, 1.575, 4.462], [1.251, 2.629, 8.214], [4.146, 1.909, 10.459], [7.233, 3.431, 6.745], [2.706, 0.581, 5.944], [8.161, 2.253, 1.898], [1.067, 10.305, 3.746], [8.543, 5.436, 0.047], [10.893, 10.769, 6.286], [7.521, 8.317, 0.69], [10.033, 4.134, 1.572], [3.383, 1.008, 3.509], [6.031, 4.372, 3.641], [10.055, 7.659, 9.968], [10.303, 3.797, 9.878], [9.42, 10.75, 2.765], [0.927, 3.511, 3.116]], "Ta": [[10.696, 9.429, 9.714], [4.373, 5.789, 7.377], [1.868, 8.396, 1.544], [8.88, 3.199, 0.36], [7.618, 0.613, 9.121], [1.609, 10.36, 7.279], [4.558, 4.689, 2.338], [6.004, 9.629, 0.936], [2.616, 5.433, 10.676], [3.635, 1.38, 1.351], [5.54, 7.585, 4.003], [5.372, 3.232, 9.899], [7.53, 6.847, 7.158], [7.742, 6.622, 1.41], [7.222, 4.229, 5.033], [7.93, 0.987, 3.246], [10.256, 10.343, 4.471], [0.534, 5.244, 2.257], [10.078, 5.764, 9.635], [3.219, 2.374, 4.935], [1.139, 4.142, 7.208], [7.135, 9.891, 6.295], [4.728, 8.759, 8.567], [2.896, 10.058, 4.476], [0.811, 2.105, 10.154], [10.562, 3.342, 4.53]], "Ti": [[9.356, 6.774, 4.113], [6.282, 1.851, 6.587]]}}, "run_times": ["melt and quench on the learned potential PET-MAD-S 1.6 (with VASP's single points, to correct its pressure), 6 runs (97 to 100 atoms): 5,176 to 9,550 s each on 4 vCPUs (AMD EPYC).", "r²SCAN+rVV10 relaxation in VASP, 6 runs (97 to 100 atoms): 669 to 3,731 s each on 16 vCPUs (AMD EPYC, Intel Xeon).", "r²SCAN response to a field in VASP, 4 runs (97 to 100 atoms): 1,489 to 2,636 s each on 16 vCPUs (AMD EPYC, Intel Xeon).", "r²SCAN+rVV10 force constants in VASP, 4 runs (97 to 100 atoms): 532 to 1,036 s each on 16 vCPUs (AMD EPYC).", "r²SCAN+rVV10 elastic constants in VASP, 6 runs (97 to 100 atoms): 1,019 to 2,087 s each on 16 vCPUs (AMD EPYC).", "HSE06 levels in VASP, 4 runs (97 to 100 atoms): 225 to 283 s each on 16 vCPUs (AMD EPYC, Intel Xeon).", "r²SCAN optical spectrum in VASP, 4 runs (97 to 100 atoms): 375 to 964 s each on 16 vCPUs (AMD EPYC, Intel Xeon)."]}